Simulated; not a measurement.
{"formula": "Rb2MnBr2Cl2", "space_group": "Immm", "property": "magnetic ground state among collinear orders", "method": {"name": "r²SCAN+U+rVV10 (U = 1.7 eV on Mn)", "program": "dft", "known_error": "On oxides and halides with a U in our tests, it told rightly whether a magnet has a net moment or is an antiferromagnet in 158 of 184, missed measured ordered moments by 0.3 μB on average, and gave an order to 10 of 11 that really have none. Its competing phases and elements may have used any of our builds. Put on one zero, their energies agreed within 0.13 meV per atom in nine of ten, but about one magnetic run in fifty ended in another state."}, "notes": ["The moments are spins alone, and a site's is that within a sphere whose radius is about 0.4 of its atom's shortest bond.", "In our tests on five chlorides and bromides, the gap in r²SCAN with a U was up to 1.5 eV too narrow."], "caution": "Some of these results are doubtful; see the notes after them.", "structure": {"cell": {"a": 4.16, "b": 7.222, "c": 14.142}, "sites": [["Rb", "4i", 0, 0, 0.3432], ["Mn", "2b", 0, 0.5, 0.5], ["Br", "4g", 0, 0.2534, 0], ["Cl", "4j", 0.5, 0, 0.1736]], "relaxed_in": "r²SCAN+U+rVV10 (U = 1.7 eV on Mn)", "starting_structure": "a calculated one from the Alexandria database"}, "values": {"magnetic_order": "antiferromagnetic", "kind_of_order_is_decided_in_this_method": true, "net_moment_μB_per_formula_unit": 0.0, "site_moments_μB": {"Mn": [4.44, -4.44]}, "list_of_orders": [{"order": "the ground state's order (spins opposed in all of the Mn–Mn pairs at 4.16 Å, all at 7.22 Å and half at 8.21 Å)", "energy_meV_per_magnetic_atom": -2.8}, {"order": "spins opposed in all of the Mn–Mn pairs at 4.16 Å, none at 7.22 Å and half at 8.21 Å", "energy_meV_per_magnetic_atom": -2.4}, {"order": "spins opposed in none of the Mn–Mn pairs at 4.16 Å, all at 7.22 Å and half at 8.21 Å", "energy_meV_per_magnetic_atom": -0.8}, {"order": "spins opposed in none of the Mn–Mn pairs at 4.16 Å, none at 7.22 Å and all at 8.21 Å", "energy_meV_per_magnetic_atom": -0.1}, {"order": "parallel spins", "energy_meV_per_magnetic_atom": 0}]}, "ground_state": {"method": "r²SCAN+U+rVV10", "program": "dft", "energy_above_hull_meV_per_atom": 56}, "notes_on_the_results": {"notes": ["By their coarse meshes of k-points, the list's energies can be several meV off.", "Spins are opposed in all of the Mn–Mn pairs at 4.16 Å. The spins form alternating (110) layers, 3.6 Å apart.", "This is the lowest state found from five collinear starts. The list's distances and energies, per Mn, are from rougher runs with fewer k-points, on the structure relaxed from parallel spins. With the full k-points, and relaxed only where that promised a gain, this state lies 2.8 meV per Mn below parallel spins. Relaxing this order promised next to no gain, so its structure is the one to which the parallel start relaxed."]}}